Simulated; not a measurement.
{"material": "amorphous Er₀.₉Si₀.₁O₁.₁₃N₀.₂₈ on GaN", "family": "amorphous insulators on GaN and silicon carbide", "design": {"channel": "GaN", "host": "Er", "guest": "Si", "share": 0.1, "nitrogen": 0.2}, "what": "one cell of amorphous Er₀.₉Si₀.₁O₁.₁₃N₀.₂₈", "formula": "Er38N12O47Si4", "method": "Quenched from the melt with the learned potential PET-MAD, which also gave the vibrations, and relaxed with its cell in r²SCAN (our DFT code). The gap with vibrations is from one snapshot, so its difference from the gap at rest is noisy. A gap is at Γ. It passes over one filled level for every 20 anions, and up to as many empty ones that are spread over fewer than ten atoms. The optical permittivity is from r²SCAN in VASP.", "check_against_measurements": {"summary": "Barriers for holes were compared with 18 photoemission values from three groups, mostly of simple oxides on GaN. A change of insulator within one group's values was 0.63 eV off, against 1.03 eV for predicting no change, but among the metal oxides alone it was hardly better than predicting no change. Barriers for electrons failed the same check (1.6 eV off, no better than no change), and oxynitrides, the interface's own dipole and the other properties are unchecked.", "properties": {"barrier for holes": {"bar": "missed, with an error in a change of 0.63 eV, where 0.5 was allowed and predicting no change gives 1.03", "least_change_taken_as_resolved": "0.65 eV"}}, "failed": {"barrier for electrons": "an error in a change of 1.63 eV, against a bar of 0.50 and 1.60 for predicting no change"}}, "known_limit": "Against 12 measured cases on GaN and SiC, ten of this method's conduction edges were within about 0.8 eV, as often high as low. MgO's was about 3 eV too low, and that of an oxide of Al and Ti 1.5 eV too high. So a change in the barrier for electrons between insulators was no better than predicting none. Where our DFT code holds a lanthanide's 4f shell in the core, it uses pslibrary's PAW files with an added f projector. That projector was set by agreement with VASP, so a repeat in VASP isn't wholly independent.", "caveats": ["The learned potential treated Er as Y. DFT has Er with its 4f shell in the core, so the edges leave out any 4f levels.", "By our own rule, a cell is partly crystallised if its cations' strongest Bragg peak is over half a perfect crystal's. Glassy ones have 0.15 to 0.4 of it, and some lie between.", "The hybrid's gaps of these glasses can miss those of real films by about 2 eV either way. Silica's is 9.9 eV against a measured 8.9 (Afanas'ev and Stesmans, 2000), and MgO's barriers on GaN are 2.3 eV for holes and 0.1 for electrons, against a measured 1.2 and 2.8 (Supardan and colleagues, 2019)."], "quench_ps": 13.8, "partly_crystallised": false, "density_g_cm3": 8.534, "optical_permittivity_zz": 4.269, "gap_ev": {"r2scan": 2.928, "hse06": 3.709, "dielectric_dependent_pbe0": 4.309, "dielectric_dependent_pbe0_with_vibrations": 4.313}, "cations": {"Er": {"anions_around": 6.105, "median_bond_angstrom": 2.278}, "Si": {"anions_around": 4.0, "median_bond_angstrom": 1.655}}, "largest_force_left_ev_angstrom": 0.035, "structure_from_learned_potential": {"lattice_angstrom": [[11.451, 0.0, 0.0], [0.0, 11.451, 0.0], [0.0, 0.0, 11.451]], "sites_fractional": [["O", 0.5814, 0.1927, 0.9052], ["O", 0.0148, 0.4185, 0.3106], ["O", 0.5593, 0.0782, 0.6999], ["O", 0.6091, 0.5587, 0.7492], ["Er", 0.3936, 0.8432, 0.1002], ["N", 0.7771, 0.836, 0.7833], ["O", 0.8526, 0.1788, 0.6068], ["O", 0.7911, 0.6715, 0.6002], ["N", 0.0141, 0.9331, 0.6415], ["Er", 0.3071, 0.9845, 0.3538], ["Er", 0.8335, 0.9894, 0.6108], ["O", 0.3215, 0.7067, 0.2435], ["O", 0.6629, 0.9861, 0.9988], ["Er", 0.0793, 0.1898, 0.6164], ["O", 0.1222, 0.9512, 0.3042], ["O", 0.0835, 0.6228, 0.082], ["Er", 0.0608, 0.8574, 0.4646], ["O", 0.1227, 0.6571, 0.5956], ["Si", 0.5244, 0.9902, 0.5996], ["O", 0.3065, 0.2095, 0.9827], ["Er", 0.9452, 0.7456, 0.7111], ["Er", 0.0818, 0.5441, 0.4388], ["Er", 0.5036, 0.7109, 0.3439], ["Er", 0.8998, 0.3628, 0.1642], ["O", 0.3322, 0.0245, 0.1587], ["Er", 0.3071, 0.7168, 0.5994], ["Er", 0.6744, 0.2369, 0.6864], ["Er", 0.6649, 0.8046, 0.9573], ["N", 0.9408, 0.4811, 0.5427], ["O", 0.7717, 0.3453, 0.8091], ["Er", 0.9217, 0.5865, 0.9843], ["N", 0.7787, 0.478, 0.0554], ["O", 0.8101, 0.2298, 0.2854], ["Er", 0.3916, 0.2014, 0.1657], ["Er", 0.1551, 0.2903, 0.3153], ["O", 0.9698, 0.946, 0.1267], ["Er", 0.1304, 0.7552, 0.2061], ["Er", 0.1448, 0.0422, 0.0732], ["Er", 0.1362, 0.4764, 0.7075], ["Er", 0.3861, 0.5429, 0.1405], ["O", 0.1868, 0.3443, 0.5391], ["Er", 0.5072, 0.474, 0.5995], ["N", 0.9892, 0.7048, 0.3509], ["O", 0.6416, 0.9318, 0.5401], ["Er", 0.3563, 0.2397, 0.5351], ["Er", 0.6897, 0.6035, 0.165], ["Er", 0.9053, 0.9348, 0.9371], ["Er", 0.1783, 0.6982, 0.9305], ["N", 0.5801, 0.1866, 0.2463], ["O", 0.4968, 0.6672, 0.5281], ["O", 0.5304, 0.5323, 0.2651], ["O", 0.0273, 0.1893, 0.4298], ["N", 0.2784, 0.7888, 0.7779], ["O", 0.7016, 0.734, 0.3242], ["O", 0.3954, 0.9692, 0.88], ["O", 0.7899, 0.0985, 0.8444], ["N", 0.7584, 0.2038, 0.0551], ["N", 0.6895, 0.378, 0.5442], ["O", 0.5528, 0.7318, 0.1084], ["O", 0.0552, 0.3107, 0.757], ["Er", 0.4211, 0.5716, 0.8539], ["Er", 0.6558, 0.3763, 0.9593], ["O", 0.0329, 0.8101, 0.8673], ["O", 0.4885, 0.4614, 0.9955], ["Er", 0.4032, 0.1598, 0.8233], ["O", 0.4547, 0.881, 0.6604], ["O", 0.2041, 0.849, 0.0565], ["Er", 0.8062, 0.4932, 0.688], ["Si", 0.4053, 0.8547, 0.7996], ["O", 0.4688, 0.2982, 0.6921], ["O", 0.9943, 0.3828, 0.9974], ["Si", 0.6933, 0.1139, 0.9497], ["O", 0.2542, 0.1207, 0.68], ["O", 0.3107, 0.1781, 0.3498], ["O", 0.7701, 0.4709, 0.3079], ["O", 0.4583, 0.0548, 0.4917], ["O", 0.3382, 0.5377, 0.6773], ["O", 0.255, 0.8494, 0.4765], ["O", 0.2843, 0.3794, 0.1737], ["Er", 0.9614, 0.0787, 0.2852], ["Er", 0.9346, 0.2355, 0.8833], ["O", 0.5104, 0.7635, 0.8372], ["N", 0.813, 0.7399, 0.0654], ["Si", 0.7175, 0.1623, 0.1928], ["N", 0.0718, 0.2019, 0.167], ["Er", 0.1512, 0.9575, 0.775], ["O", 0.476, 0.8951, 0.2963], ["Er", 0.6068, 0.3695, 0.3516], ["Er", 0.8727, 0.3231, 0.4575], ["Er", 0.8449, 0.8381, 0.2306], ["Er", 0.6358, 0.7464, 0.6725], ["N", 0.0488, 0.0691, 0.9003], ["O", 0.7523, 0.0241, 0.2283], ["O", 0.4464, 0.3777, 0.4475], ["O", 0.2219, 0.5, 0.884], ["Er", 0.8233, 0.6147, 0.423], ["O", 0.3522, 0.6705, 0.001], ["O", 0.8824, 0.9473, 0.4207], ["Er", 0.18, 0.3533, 0.0098], ["Er", 0.6071, 0.0076, 0.3535], ["O", 0.9606, 0.5704, 0.7941]]}, "structure_after_r2scan": {"lattice_angstrom": [[11.227, 0.076, 0.055], [0.076, 11.156, 0.402], [0.055, 0.402, 11.494]], "sites_fractional": [["O", 0.5807, 0.2046, 0.8897], ["O", 0.0169, 0.4226, 0.305], ["O", 0.5687, 0.0704, 0.6983], ["O", 0.6055, 0.5359, 0.763], ["Er", 0.3946, 0.8505, 0.099], ["N", 0.7714, 0.8286, 0.7849], ["O", 0.8505, 0.1782, 0.606], ["O", 0.7946, 0.6679, 0.6016], ["N", 0.0161, 0.9279, 0.6357], ["Er", 0.3103, 0.9854, 0.3485], ["Er", 0.8369, 0.9898, 0.5941], ["O", 0.3179, 0.7061, 0.2434], ["O", 0.6278, 0.9942, 0.0112], ["Er", 0.076, 0.2063, 0.6111], ["O", 0.1255, 0.9502, 0.3045], ["O", 0.0747, 0.6264, 0.0874], ["Er", 0.0658, 0.8463, 0.4656], ["O", 0.1273, 0.6527, 0.5839], ["Si", 0.5309, 0.9873, 0.5998], ["O", 0.303, 0.2127, 0.979], ["Er", 0.9372, 0.7509, 0.7142], ["Er", 0.0885, 0.5299, 0.4393], ["Er", 0.499, 0.7053, 0.346], ["Er", 0.9029, 0.3723, 0.1612], ["O", 0.3341, 0.0299, 0.1556], ["Er", 0.3108, 0.7158, 0.6039], ["Er", 0.6773, 0.2326, 0.695], ["Er", 0.6579, 0.8174, 0.9565], ["N", 0.9447, 0.4664, 0.5394], ["O", 0.7808, 0.3368, 0.8091], ["Er", 0.9203, 0.6029, 0.9768], ["N", 0.7746, 0.4925, 0.0486], ["O", 0.8144, 0.232, 0.2794], ["Er", 0.3976, 0.2085, 0.1619], ["Er", 0.1542, 0.2872, 0.3112], ["O", 0.9793, 0.944, 0.1298], ["Er", 0.1245, 0.7599, 0.2048], ["Er", 0.1503, 0.049, 0.0669], ["Er", 0.1335, 0.49, 0.7221], ["Er", 0.3904, 0.5449, 0.1443], ["O", 0.1875, 0.3417, 0.5128], ["Er", 0.5056, 0.4672, 0.6058], ["N", 0.986, 0.7052, 0.3504], ["O", 0.6473, 0.9217, 0.5421], ["Er", 0.3572, 0.2347, 0.5275], ["Er", 0.6944, 0.6104, 0.1673], ["Er", 0.9117, 0.9303, 0.9446], ["Er", 0.1813, 0.7016, 0.9416], ["N", 0.5788, 0.188, 0.2586], ["O", 0.4969, 0.6652, 0.5322], ["O", 0.534, 0.5341, 0.2662], ["O", 0.0235, 0.1838, 0.426], ["N", 0.2741, 0.7856, 0.7777], ["O", 0.6976, 0.7369, 0.3254], ["O", 0.4002, 0.9585, 0.8825], ["O", 0.7934, 0.0912, 0.8688], ["N", 0.7436, 0.2152, 0.0547], ["N", 0.6893, 0.3803, 0.5453], ["O", 0.5512, 0.732, 0.1065], ["O", 0.055, 0.3166, 0.754], ["Er", 0.4166, 0.5657, 0.86], ["Er", 0.6581, 0.3933, 0.947], ["O", 0.0246, 0.7985, 0.8707], ["O", 0.4815, 0.4499, 0.0044], ["Er", 0.4001, 0.157, 0.8235], ["O", 0.4556, 0.876, 0.6624], ["O", 0.2053, 0.855, 0.053], ["Er", 0.8193, 0.4835, 0.6844], ["Si", 0.405, 0.8462, 0.8016], ["O", 0.4613, 0.2865, 0.6846], ["O", 0.9915, 0.3915, 0.9909], ["Si", 0.6836, 0.1195, 0.9586], ["O", 0.2487, 0.1213, 0.6769], ["O", 0.316, 0.1793, 0.3435], ["O", 0.7736, 0.4727, 0.3109], ["O", 0.4644, 0.0546, 0.4887], ["O", 0.3364, 0.531, 0.6876], ["O", 0.2594, 0.8508, 0.4784], ["O", 0.2847, 0.3801, 0.1737], ["Er", 0.9653, 0.0781, 0.2827], ["Er", 0.9386, 0.2379, 0.8897], ["O", 0.5132, 0.7496, 0.8385], ["N", 0.8125, 0.7576, 0.0649], ["Si", 0.7148, 0.1686, 0.1953], ["N", 0.0726, 0.21, 0.1584], ["Er", 0.1484, 0.9582, 0.7677], ["O", 0.4772, 0.8931, 0.2952], ["Er", 0.6046, 0.3703, 0.3575], ["Er", 0.867, 0.3217, 0.4489], ["Er", 0.8455, 0.8402, 0.2313], ["Er", 0.6366, 0.7367, 0.6787], ["N", 0.0542, 0.0652, 0.8969], ["O", 0.7557, 0.0247, 0.2261], ["O", 0.4448, 0.387, 0.4517], ["O", 0.2177, 0.5103, 0.8919], ["Er", 0.822, 0.6139, 0.4264], ["O", 0.3567, 0.6733, 0.003], ["O", 0.882, 0.9458, 0.418], ["Er", 0.178, 0.3568, 0.0185], ["Er", 0.6127, 0.9946, 0.3553], ["O", 0.9617, 0.5686, 0.7897]]}, "run_times": ["r²SCAN and HSE06 on the channel's crystal in our DFT code (4 atoms): 11 s on 16 vCPUs (Intel Xeon).", "melt, quench and vibrations of the glass with PET-MAD, 6 runs (101 atoms): 1,414 to 2,026 s each on 4 vCPUs (AMD EPYC).", "r²SCAN relaxation of the glass in our DFT code, 6 runs (101 atoms): 133 to 715 s each on 16 vCPUs (AMD EPYC, Intel Xeon).", "levels of the glass in our DFT code, once with HSE06 and twice with dielectric-dependent PBE0, 6 runs (101 atoms): 257 to 422 s each on 16 vCPUs (AMD EPYC, Intel Xeon).", "melt and quench of the insulator on the channel with PET-MAD, 10 runs (282 atoms): 724 to 2,826 s each on 16 vCPUs (AMD EPYC, Intel Xeon).", "r²SCAN relaxation of the stack in our DFT code, 10 runs (372 atoms): 563 to 1,812 s each on 16 vCPUs (AMD EPYC, Intel Xeon)."]}